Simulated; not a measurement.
{"formula": "In2SnTeO8", "space_group": "Cmmm", "property": "large polarons", "method": {"name": "r²SCAN, by Fröhlich's model and Feynman's solution of it, from the band masses, the Born charges and the vibrations at Γ", "program": "dft", "known_error": "In our tests on six simple semiconductors and halides, the electrons' coupling lay within 20% of the value that follows from measurements in five (listed by Devreese, arXiv:cond-mat/0004497) and was half of it in CuCl (whose measured phonon we took from memory), and holes, edges of d or f bands and compounds of Pb, Bi or Po weren't tested."}, "notes": ["Spin–orbit coupling is left out. Where an edge is made of the levels of In or Sn or Te, other than s levels, it can change that carrier's mass severalfold, and the other values change with the mass.", "Masses are in electron masses, at the polar phonons' energy from each band edge, and α is the Fröhlich coupling. The model leaves out short-range forces, which can trap a carrier whatever its α.", "The remaining notes are on the crystal's structure and ground state.", "The gap of an oxide of Zn, Cd, In or tetravalent Sn in r²SCAN is often half the real one."], "caution": "Some of these results are doubtful; see the notes after them.", "values": {"electron_frohlich_coupling": 1.12, "electron_polaron_binding_meV": 72, "electron_polaron_mass_m_e": 0.28, "hole_frohlich_coupling": 3.06, "hole_polaron_binding_meV": 200, "hole_polaron_mass_m_e": 3.2, "mean_longitudinal_polar_phonon_meV": 63}, "structure": {"cell": {"a": 6.654, "b": 6.955, "c": 6.425}, "sites": [["In", "4k", 0, 0, 0.2501], ["Sn", "2b", 0.5, 0, 0], ["Te", "2c", 0.5, 0, 0.5], ["O", "4g", 0.2028, 0, 0], ["O", "4h", 0.2121, 0, 0.5], ["O", "8n", 0, 0.3172, 0.2696]], "relaxed_in": "r²SCAN", "starting_structure": "a calculated one from the Alexandria database"}, "ground_state": {"method": "r²SCAN", "program": "dft", "energy_above_hull_meV_per_atom": 49, "magnetic_order": "none"}, "notes_on_the_results": {"notes": ["ε∞ is 4.18 and ε₀ is 11.8, and 1/ε∞ − 1/ε₀, as a mean over directions, is 0.155. The longitudinal polar modes that screen most lie between 31 and 96 meV. One mean stands for them only roughly.", "Electrons, at Γ: the conductivity mass is 0.23, and α uses ⟨√m⟩² = 0.23. Summed over the polar modes, α is 1.12, and with a mean phonon of 63 meV the length √(ħ/2mω) is 16.3 Å. The polaron is bound by 71.5 meV, and its mass is 0.28.", "Holes, at Γ: the conductivity mass is 1.7, and α uses ⟨√m⟩² = 1.7. Summed over the polar modes, α is 3.06, and with a mean phonon of 63 meV the length √(ħ/2mω) is 6.0 Å. The polaron is bound by 200 meV, and its mass is 3.2. So heavy a carrier, with so short a length, may really be a small polaron, which this model doesn't describe.", "With so narrow a calculated gap, ε∞ and a light band's mass can be far off, and the polarons' values with them."]}, "run_times": {"this_property": ["r²SCAN DFPT Γ-point phonons, permittivity and Born charges with their ground state (12 atoms, 150 k-points, further k-points of its own for the field's response): 2.3 min on 16 vCPUs (Intel Xeon).", "r²SCAN single point with band energies (12 atoms, 72 k-points, bands at 56 k-points): 15 s on 4 vCPUs (Intel Xeon).", "Together these used 38 vCPU-minutes."]}}